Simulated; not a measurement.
{"material": "Zr on InGaAs₂(110)", "family": "semiconductors under one contact", "design": {"semiconductor": "InGaAs2", "face": "(110)", "contact": "Zr"}, "name": "Zr on InGaAs₂(110)", "semiconductor": "InGaAs2", "semiconductor_face": "(110)", "contact": "Zr", "contact_structure": "hcp", "contact_space_group": "P6_3/mmc", "spin": "none, so any magnetic order is left out", "terminating_element": null, "segregated_element": null, "method": "Periodic cells of alternating semiconductor and contact, each with two interfaces and its own orientation of the contact, which takes the strain. The learned potential PET-MAD chose each cell's endings and arrangement. Our DFT code then relaxed all but the semiconductor's middle in r²SCAN (PAW, 480 eV). A barrier joins r²SCAN's Fermi level to the bulk's HSE06 band edges through the electrostatic potential in that middle, with spin–orbit coupling in the valence edge. It and the interface energy are means of the cell's two interfaces. The interface energy is against the bulk semiconductor and the strained contact, whose strain energy is the learned potential's, at the chemical potentials given, which are in the middle of any range that is left free, and against the pure element for any added atoms. That with no reservoir has each cell at the potentials that favour it least, of those that the two crystals allow with the difference between the two mixed elements held as given. A relaxation has settled once its forces are under 0.12 eV/Å and the next step promises under 0.03 eV, or once they are under 0.35 eV/Å and two steps have gained under 0.03 eV.", "check_against_measurements": {"summary": "The calculated electron barriers were compared with 84 published values, for cleanly laid metals and a few silicides on 16 semiconductors, and their difference between two semiconductors under one contact was 0.42 eV off (root mean square), or 0.38 eV without two partly finished cases. Diamond, SiC, GaN and ZnO were then set aside, as their barriers had been 0.6 to 1.2 eV off in separate checks of changing the contact, and on the other eleven it was 0.30 eV off, against 0.58 eV for predicting none, with barriers that were 0.16 eV too low on average, and nearly 0.4 eV on ZnS, ZnTe and CdTe. The difference between two contacts on one III–V crystal was worse than predicting none, and so was that between two nitrides or other such compounds on Si or Ge. On Ge, counting a later comparison, six of the seven contacts that were calculated under 0.35 eV measure 0.49 to 0.60. The ordered alloys, InAs, GaSb, AlSb, AlP, BP, BAs, BeTe, CdSe, the polar faces of CdS, compound contacts on any of these but Si and Ge, hole barriers, interface energies and the effect of changing the face are unchecked.", "properties": {"electron barrier": {"bar": "missed, with an error in a change of 0.42 eV, against a bar of 0.40 and 1.50 for predicting no change, once two partly finished cases are counted", "least_change_taken_as_resolved": "0.45 eV"}}, "failed": {"a barrier's change between two contacts on one III–V crystal": "an error in a change of 0.22 eV, against a bar of 0.40 and 0.17 for predicting no change", "a barrier's change between two nitrides or other such compounds on Si or Ge": "an error in a change of 0.36 eV, against a bar of 0.40 and 0.26 for predicting no change"}}, "notes": ["arsenic's chemical potential is against its layers as r²SCAN relaxed them, which lie much further apart than in grey arsenic", "every interface is clean and at 0 K; the search lets the outer 3 to 4 Å of each crystal mix, which for a reactive metal can take up most or all of the contact, as that may be only 11 Å thick", "the search is short and can miss the lowest arrangement, and the barriers have no image lowering or band bending", "the k-mesh is shifted to leave out the zone's centre, so states at a band's very edge aren't sampled; a negative barrier means that the Fermi level lies in the band, and its size is rough", "VASP supplied the band edges' small steps from the k-mesh to the true extrema, and the spin–orbit shift", "the two mixed elements' chemical potentials differ as the energies of formation of InAs and GaAs do, or as nearly as the contact allows", "InGaAs₂ is an ordered crystal, which stands for the alloy with equal parts"], "caution": "Some of these results are doubtful; see the notes after them.", "electron_barrier_eV": -0.1, "hole_barrier_eV": 0.61, "hse06_band_gap_eV": 0.52, "interface_energy_J_per_m2": -1.86, "interface_energy_with_no_reservoir_J_per_m2": -1.69, "values_are": "means over the cells", "cells_without_a_result": 0, "barrier_standard_error_eV": 0.09, "barrier_standard_error_is": "from the difference between a cell's two interfaces", "chemical_potentials_against_the_elements_eV": {"In": -0.36, "Ga": -0.49, "As": -0.36, "Zr": 0.0}, "cells": [{"contact_face": "(10-11)", "contact_strains_percent": [3.6, -6.5], "area_angstrom2": 73.8, "formula": "As38Ga16In17Zr50", "electron_barrier_eV": -0.14, "hole_barrier_eV": 0.66, "interface_energy_J_per_m2": -1.93, "rough_electron_barriers_at_the_semiconductors_upper_and_lower_faces_from_the_field_in_its_middle_eV": [0.08, -0.36], "depth_of_the_deepest_atom_whose_bonding_differs_from_the_bulks_angstrom": 4.1, "k_mesh": [4, 4, 1], "largest_force_eV_per_angstrom": 0.116, "relaxation_settled": true, "thickest_mixed_layer_angstrom": 4.5, "contact_atoms": 50, "contact_atoms_over_3.6_angstrom_from_the_semiconductors": 18, "structure_from_the_learned_potential": {"lattice_angstrom": [[4.154, 5.92, 0.0], [-8.308, 5.92, 0.0], [0.018, -0.614, 38.933]], "species": ["Zr", "Zr", "Zr", "Zr", "Zr", "Zr", "Zr", "Zr", "As", "As", "As", "Zr", "As", "Zr", "Zr", "Zr", "Zr", "Zr", "Zr", "Ga", "As", "In", "Zr", "As", "In", "In", "As", "Zr", "As", "Ga", "Ga", "As", "As", "Ga", "As", "In", "As", "In", "As", "In", "Ga", "As", "Ga", "As", "Ga", "As", "As", "In", "As", "In", "As", "In", "Ga", "As", "Ga", "As", "Ga", "As", "As", "In", "As", "In", "As", "In", "Ga", "As", "Ga", "As", "Ga", "As", "As", "As", "In", "As", "In", "In", "Ga", "Ga", "As", "Ga", "Zr", "In", "In", "Zr", "As", "Zr", "As", "As", "As", "Zr", "Zr", "Zr", "Zr", "Zr", "Zr", "As", "As", "Zr", "Zr", "Zr", "Zr", "Zr", "Zr", "Zr", "Zr", "Zr", "Zr", "Zr", "Zr", "Zr", "Zr", "Zr", "Zr", "Zr", "Zr", "Zr", "Zr", "Zr", "Zr", "Zr", "Zr"], "cartesian_positions_angstrom": [[-6.962, 7.322, -16.11], [2.39, 7.095, -15.92], [-4.111, 7.099, -15.017], [-0.827, 7.004, -15.395], [-3.193, 3.864, -15.454], [-2.148, 10.115, -14.94], [-5.045, 10.196, -15.531], [-0.076, 3.904, -15.085], [-4.35, 4.989, -13.359], [-2.326, 7.993, -13.23], [-6.192, 8.682, -13.564], [-8.021, 6.552, -13.483], [-1.747, 2.486, -13.326], [1.467, 5.69, -13.164], [-1.777, 5.296, -12.775], [-0.012, 8.65, -11.932], [-4.144, 9.725, -12.018], [-5.082, 6.653, -11.565], [0.404, 3.229, -11.422], [-0.049, 6.045, -10.834], [-7.531, 6.361, -10.828], [-2.415, 7.628, -10.232], [2.532, 6.028, -9.914], [-4.012, 4.918, -9.58], [-2.036, 3.121, -9.596], [-5.3, 8.938, -9.343], [0.422, 4.435, -8.927], [-2.457, 10.589, -9.061], [-2.092, 7.484, -7.448], [3.982, 5.752, -7.345], [-4.078, 5.997, -7.191], [-6.164, 7.259, -7.423], [2.035, 7.37, -7.375], [-0.068, 6.067, -7.129], [-4.154, 4.557, -5.193], [-2.077, 8.88, -5.193], [-4.154, 10.478, -5.193], [-6.231, 8.88, -5.193], [0.0, 4.557, -5.193], [-2.077, 2.96, -5.193], [-4.154, 5.92, -3.116], [-2.077, 7.283, -3.116], [-8.308, 5.92, -3.116], [-6.231, 7.283, -3.116], [0.0, 5.92, -3.116], [2.077, 7.283, -3.116], [-4.154, 4.557, -1.038], [-2.077, 8.88, -1.038], [-4.154, 10.478, -1.038], [-6.231, 8.88, -1.038], [0.0, 4.557, -1.038], [-2.077, 2.96, -1.038], [-4.154, 5.92, 1.038], [-2.077, 7.283, 1.038], [-8.308, 5.92, 1.038], [-6.231, 7.283, 1.038], [0.0, 5.92, 1.038], [2.077, 7.283, 1.038], [-4.154, 4.557, 3.116], [-2.077, 8.88, 3.116], [-4.154, 10.478, 3.116], [-6.231, 8.88, 3.116], [0.0, 4.557, 3.116], [-2.077, 2.96, 3.116], [-4.154, 5.92, 5.193], [-2.077, 7.283, 5.193], [-8.308, 5.92, 5.193], [-6.231, 7.283, 5.193], [0.0, 5.92, 5.193], [2.077, 7.283, 5.193], [-4.234, 4.569, 7.157], [-4.141, 10.213, 7.221], [-2.06, 3.152, 7.11], [0.099, 4.66, 7.274], [-1.994, 8.645, 7.433], [-6.22, 8.504, 7.69], [-3.745, 11.764, 9.06], [-0.746, 6.865, 9.091], [-1.725, 1.42, 9.077], [-4.716, 5.65, 9.258], [-0.021, 4.097, 9.836], [-3.068, 7.428, 10.725], [-4.165, 3.47, 10.79], [-6.281, 7.25, 10.897], [2.463, 4.131, 11.022], [0.998, 6.548, 11.284], [-0.655, 2.02, 11.298], [-1.328, 5.464, 12.443], [-2.207, 10.449, 12.374], [3.687, 5.835, 12.831], [-4.308, 8.775, 13.174], [0.837, 3.706, 13.209], [-2.268, 3.052, 13.29], [-1.11, 8.098, 13.422], [-3.992, 5.792, 13.417], [-6.526, 7.164, 13.758], [1.336, 6.42, 14.096], [-2.672, 10.652, 15.202], [-0.926, 5.011, 15.386], [-0.432, 1.738, 15.631], [2.592, 4.666, 15.766], [-3.939, 4.592, 16.062], [-2.596, 7.608, 15.976], [-5.473, 7.508, 16.154], [0.493, 7.634, 16.334], [-2.229, 3.407, 18.313], [-1.287, 9.272, 18.534], [0.875, 3.384, 18.04], [-4.257, 9.378, 18.176], [2.36, 6.218, 18.541], [-0.833, 6.043, 18.474], [-7.07, 6.134, 18.143], [-3.798, 6.251, 18.698], [0.403, 7.773, 20.75], [-2.733, 7.929, 21.288], [-0.55, 2.139, 20.734], [-5.705, 7.89, 20.448], [1.048, 4.635, 21.032], [-2.096, 4.88, 21.122], [-4.059, 10.831, 20.787], [-5.109, 4.771, 21.249]]}, "structure_relaxed_in_r2scan": {"lattice_angstrom": [[4.154, 5.92, 0.0], [-8.308, 5.92, 0.0], [0.315, -0.392, 38.984]], "species": ["Zr", "Zr", "Zr", "Zr", "Zr", "Zr", "Zr", "Zr", "As", "As", "As", "Zr", "As", "Zr", "Zr", "Zr", "Zr", "Zr", "Zr", "Ga", "As", "In", "Zr", "As", "In", "In", "As", "Zr", "As", "Ga", "Ga", "As", "As", "Ga", "As", "In", "As", "In", "As", "In", "Ga", "As", "Ga", "As", "Ga", "As", "As", "In", "As", "In", "As", "In", "Ga", "As", "Ga", "As", "Ga", "As", "As", "In", "As", "In", "As", "In", "Ga", "As", "Ga", "As", "Ga", "As", "As", "As", "In", "As", "In", "In", "Ga", "Ga", "As", "Ga", "Zr", "In", "In", "Zr", "As", "Zr", "As", "As", "As", "Zr", "Zr", "Zr", "Zr", "Zr", "Zr", "As", "As", "Zr", "Zr", "Zr", "Zr", "Zr", "Zr", "Zr", "Zr", "Zr", "Zr", "Zr", "Zr", "Zr", "Zr", "Zr", "Zr", "Zr", "Zr", "Zr", "Zr", "Zr", "Zr", "Zr", "Zr"], "cartesian_positions_angstrom": [[-7.257, 6.873, -16.086], [2.158, 6.873, -15.866], [-4.334, 6.856, -15.007], [-1.056, 6.633, -15.435], [-3.241, 3.731, -15.348], [-2.274, 9.749, -15.038], [-5.225, 9.968, -15.489], [-0.212, 3.6, -15.062], [-4.615, 4.771, -13.29], [-2.507, 7.704, -13.298], [-6.373, 8.419, -13.552], [-8.148, 6.247, -13.458], [-1.852, 2.2, -13.274], [1.334, 5.388, -13.125], [-1.94, 5.007, -12.737], [-0.201, 8.298, -12.142], [-4.293, 9.413, -12.002], [-5.194, 6.296, -11.321], [0.289, 2.959, -11.382], [-0.154, 5.825, -10.812], [-7.686, 5.977, -10.801], [-2.535, 7.289, -10.398], [2.398, 5.731, -9.787], [-4.264, 4.591, -9.277], [-2.25, 2.914, -9.716], [-5.538, 8.713, -9.335], [0.203, 4.24, -8.885], [-2.704, 10.052, -9.014], [-2.151, 7.512, -7.504], [4.024, 5.77, -7.344], [-4.122, 5.976, -7.195], [-6.26, 7.208, -7.291], [2.032, 7.317, -7.38], [-0.1, 6.045, -7.183], [-4.154, 4.557, -5.193], [-2.077, 8.88, -5.193], [-4.154, 10.478, -5.193], [-6.231, 8.88, -5.193], [0.0, 4.557, -5.193], [-2.077, 2.96, -5.193], [-4.154, 5.92, -3.116], [-2.077, 7.283, -3.116], [-8.308, 5.92, -3.116], [-6.231, 7.283, -3.116], [0.0, 5.92, -3.116], [2.077, 7.283, -3.116], [-4.154, 4.557, -1.038], [-2.077, 8.88, -1.038], [-4.154, 10.478, -1.038], [-6.231, 8.88, -1.038], [0.0, 4.557, -1.038], [-2.077, 2.96, -1.038], [-4.154, 5.92, 1.038], [-2.077, 7.283, 1.038], [-8.308, 5.92, 1.038], [-6.231, 7.283, 1.038], [0.0, 5.92, 1.038], [2.077, 7.283, 1.038], [-4.154, 4.557, 3.116], [-2.077, 8.88, 3.116], [-4.154, 10.478, 3.116], [-6.231, 8.88, 3.116], [0.0, 4.557, 3.116], [-2.077, 2.96, 3.116], [-4.154, 5.92, 5.193], [-2.077, 7.283, 5.193], [-8.308, 5.92, 5.193], [-6.231, 7.283, 5.193], [0.0, 5.92, 5.193], [2.077, 7.283, 5.193], [-4.25, 4.553, 7.143], [-4.162, 10.234, 7.224], [-2.068, 3.152, 7.135], [0.082, 4.685, 7.288], [-2.012, 8.632, 7.447], [-6.215, 8.472, 7.734], [-3.798, 11.765, 9.114], [-0.922, 6.941, 9.215], [-1.737, 1.495, 9.154], [-4.851, 5.733, 9.162], [-0.054, 4.069, 9.792], [-3.107, 7.172, 10.886], [-4.226, 3.621, 10.877], [-6.326, 7.215, 10.945], [2.4, 4.136, 11.081], [0.902, 6.586, 11.328], [-0.74, 2.076, 11.422], [-1.35, 5.488, 12.719], [-2.318, 10.494, 12.491], [3.583, 5.87, 12.927], [-4.365, 8.773, 13.243], [0.77, 3.695, 13.263], [-2.366, 3.056, 13.428], [-1.196, 8.156, 13.494], [-4.06, 5.752, 13.564], [-6.58, 7.154, 13.844], [1.227, 6.416, 14.155], [-2.8, 10.654, 15.31], [-0.996, 4.999, 15.55], [-0.446, 1.731, 15.725], [2.446, 4.704, 15.877], [-4.062, 4.684, 16.233], [-2.672, 7.601, 16.116], [-5.524, 7.519, 16.252], [0.426, 7.677, 16.39], [-2.267, 3.459, 18.333], [-1.322, 9.353, 18.608], [0.788, 3.452, 18.175], [-4.372, 9.419, 18.304], [2.264, 6.34, 18.606], [-0.92, 6.26, 18.662], [-7.167, 6.228, 18.255], [-3.906, 6.304, 18.819], [0.387, 7.907, 20.946], [-2.832, 7.92, 21.295], [-0.591, 2.182, 20.877], [-5.816, 7.967, 20.621], [0.981, 4.791, 21.049], [-2.203, 4.863, 21.077], [-4.158, 10.836, 20.808], [-5.164, 4.885, 21.287]]}}, {"contact_face": "(10-11)", "contact_strains_percent": [2.4, 0.8], "area_angstrom2": 98.4, "formula": "As53Ga26In24Zr56", "electron_barrier_eV": 0.06, "hole_barrier_eV": 0.46, "interface_energy_J_per_m2": -1.79, "rough_electron_barriers_at_the_semiconductors_upper_and_lower_faces_from_the_field_in_its_middle_eV": [0.29, -0.18], "depth_of_the_deepest_atom_whose_bonding_differs_from_the_bulks_angstrom": 4.3, "k_mesh": [4, 4, 1], "largest_force_eV_per_angstrom": 0.059, "relaxation_settled": true, "thickest_mixed_layer_angstrom": 4.8, "contact_atoms": 56, "contact_atoms_over_3.6_angstrom_from_the_semiconductors": 11, "structure_from_the_learned_potential": {"lattice_angstrom": [[8.308, 5.92, 0.0], [-8.308, 5.92, 0.0], [-2.179, -0.691, 38.61]], "species": ["As", "Ga", "Zr", "Zr", "Zr", "As", "Zr", "Zr", "Zr", "Zr", "Zr", "As", "As", "As", "As", "Zr", "As", "Zr", "Zr", "As", "Zr", "Zr", "Zr", "Zr", "In", "In", "As", "In", "Ga", "In", "As", "Ga", "As", "Ga", "As", "As", "Ga", "Ga", "As", "In", "As", "In", "As", "In", "As", "In", "Ga", "As", "Ga", "As", "Ga", "As", "Ga", "As", "As", "In", "As", "In", "As", "In", "As", "In", "Ga", "As", "Ga", "As", "Ga", "As", "Ga", "As", "As", "In", "As", "In", "As", "In", "As", "In", "Ga", "As", "Ga", "As", "Ga", "As", "Ga", "As", "As", "As", "As", "As", "In", "In", "In", "In", "Ga", "Ga", "Ga", "Ga", "As", "As", "Ga", "As", "Ga", "As", "As", "In", "Zr", "Zr", "In", "In", "Zr", "As", "Ga", "As", "In", "Zr", "Zr", "Zr", "As", "Zr", "Zr", "Zr", "Zr", "Zr", "As", "As", "As", "As", "Ga", "Zr", "Zr", "Zr", "Zr", "Zr", "Zr", "Zr", "Zr", "Zr", "Zr", "Zr", "Zr", "Zr", "Zr", "Zr", "Zr", "Zr", "Zr", "Zr", "Zr", "Zr", "Zr", "Zr", "Zr", "Zr", "Zr", "Zr", "Zr", "Zr", "Zr"], "cartesian_positions_angstrom": [[-3.683, 2.96, -14.634], [0.12, 2.947, -14.532], [1.991, 9.328, -14.248], [2.899, 3.134, -14.145], [1.34, 0.395, -13.858], [5.511, 4.276, -14.102], [3.39, 6.335, -13.79], [6.469, 6.858, -13.46], [-3.703, 5.641, -13.314], [0.188, 6.013, -13.345], [-0.523, 9.572, -12.684], [-1.557, 4.022, -12.65], [-1.85, 7.22, -11.906], [3.001, 1.433, -11.87], [1.727, 8.015, -11.9], [-3.812, 2.871, -11.693], [-0.158, 0.188, -11.51], [0.562, 2.816, -11.695], [4.776, 3.532, -11.602], [4.85, 6.241, -11.279], [-6.146, 4.802, -11.08], [2.349, 5.59, -10.915], [-3.537, 6.62, -9.899], [-0.158, 7.34, -9.868], [7.812, 4.346, -9.329], [-1.325, 3.298, -9.255], [-4.228, 4.096, -9.176], [2.328, 3.1, -9.288], [-3.056, 9.411, -8.811], [1.91, 8.731, -8.015], [6.224, 7.383, -7.369], [-0.306, 5.256, -7.539], [1.998, 5.955, -8.314], [4.549, 5.51, -7.427], [-2.015, 7.342, -7.588], [2.114, 1.322, -7.341], [-4.109, 5.854, -7.186], [-0.081, 0.047, -7.245], [-4.154, 4.557, -5.193], [2.077, 8.88, -5.193], [0.0, 10.478, -5.193], [-2.077, 8.88, -5.193], [0.0, 4.557, -5.193], [-2.077, 2.96, -5.193], [4.154, 4.557, -5.193], [2.077, 2.96, -5.193], [-4.154, 5.92, -3.116], [2.077, 7.283, -3.116], [-8.308, 5.92, -3.116], [-2.077, 7.283, -3.116], [0.0, 5.92, -3.116], [6.231, 7.283, -3.116], [4.154, 5.92, -3.116], [-6.231, 7.283, -3.116], [-4.154, 4.557, -1.038], [2.077, 8.88, -1.038], [0.0, 10.478, -1.038], [-2.077, 8.88, -1.038], [0.0, 4.557, -1.038], [-2.077, 2.96, -1.038], [4.154, 4.557, -1.038], [2.077, 2.96, -1.038], [-4.154, 5.92, 1.038], [2.077, 7.283, 1.038], [-8.308, 5.92, 1.038], [-2.077, 7.283, 1.038], [0.0, 5.92, 1.038], [6.231, 7.283, 1.038], [4.154, 5.92, 1.038], [-6.231, 7.283, 1.038], [-4.154, 4.557, 3.116], [2.077, 8.88, 3.116], [0.0, 10.478, 3.116], [-2.077, 8.88, 3.116], [0.0, 4.557, 3.116], [-2.077, 2.96, 3.116], [4.154, 4.557, 3.116], [2.077, 2.96, 3.116], [-4.154, 5.92, 5.193], [2.077, 7.283, 5.193], [-8.308, 5.92, 5.193], [-2.077, 7.283, 5.193], [0.0, 5.92, 5.193], [6.231, 7.283, 5.193], [4.154, 5.92, 5.193], [-6.231, 7.283, 5.193], [0.024, 10.43, 7.218], [4.14, 4.484, 7.176], [-4.157, 4.591, 7.293], [-0.002, 4.553, 7.245], [-2.062, 8.861, 7.325], [2.056, 2.908, 7.316], [-2.092, 2.984, 7.261], [2.101, 8.815, 7.361], [-0.132, 11.668, 9.331], [-4.183, 6.024, 9.321], [4.156, 5.712, 9.274], [-0.028, 6.0, 9.232], [6.159, 7.194, 9.239], [-6.355, 7.19, 9.414], [-2.078, 7.518, 9.536], [2.138, 7.185, 9.508], [-0.764, 10.694, 11.561], [-0.21, 4.033, 10.966], [-4.015, 4.122, 11.022], [-3.591, 10.15, 11.521], [-2.163, 2.299, 11.655], [-2.068, 5.86, 11.703], [1.207, 5.782, 12.43], [-6.074, 8.445, 11.733], [2.355, 8.472, 11.883], [-0.362, 8.156, 12.247], [0.042, 0.865, 13.066], [4.198, 6.861, 12.928], [-5.495, 5.701, 12.82], [-0.173, 3.596, 13.933], [0.625, 10.08, 14.13], [-3.854, 8.139, 14.01], [-2.363, 5.504, 14.336], [-3.926, 3.263, 14.476], [6.118, 6.026, 14.583], [-0.323, 7.081, 14.846], [2.697, 5.88, 14.987], [-7.44, 6.803, 15.779], [2.378, 3.21, 15.344], [2.011, 8.382, 15.763], [-1.863, 9.29, 15.32], [-1.584, 2.398, 15.923], [-4.676, 5.937, 15.498], [-2.382, 4.749, 16.99], [0.636, 3.981, 17.205], [-0.2, 10.064, 17.251], [4.502, 4.324, 16.975], [-5.368, 4.336, 17.482], [4.36, 7.423, 17.315], [-5.313, 7.579, 17.715], [0.814, 7.174, 17.881], [-2.221, 7.713, 17.835], [-0.801, 1.27, 18.261], [-0.67, 5.376, 19.726], [-4.029, 5.67, 20.078], [2.577, 5.377, 19.274], [5.555, 5.547, 19.717], [-7.004, 5.648, 19.628], [-0.634, 9.148, 20.284], [-3.976, 8.734, 20.239], [2.674, 8.697, 20.017], [-2.55, 2.939, 19.926], [1.199, 2.583, 20.446], [0.98, 7.049, 21.851], [-2.088, 6.884, 22.223], [4.275, 6.984, 22.107], [-0.89, 0.874, 21.807], [-5.057, 7.198, 22.824], [1.374, 10.508, 22.434], [-2.658, 9.965, 22.827], [-3.867, 4.137, 22.853], [-0.682, 4.238, 22.487], [2.52, 4.488, 22.164]]}, "structure_relaxed_in_r2scan": {"lattice_angstrom": [[8.308, 5.92, 0.0], [-8.308, 5.92, 0.0], [-2.149, -0.685, 38.628]], "species": ["As", "Ga", "Zr", "Zr", "Zr", "As", "Zr", "Zr", "Zr", "Zr", "Zr", "As", "As", "As", "As", "Zr", "As", "Zr", "Zr", "As", "Zr", "Zr", "Zr", "Zr", "In", "In", "As", "In", "Ga", "In", "As", "Ga", "As", "Ga", "As", "As", "Ga", "Ga", "As", "In", "As", "In", "As", "In", "As", "In", "Ga", "As", "Ga", "As", "Ga", "As", "Ga", "As", "As", "In", "As", "In", "As", "In", "As", "In", "Ga", "As", "Ga", "As", "Ga", "As", "Ga", "As", "As", "In", "As", "In", "As", "In", "As", "In", "Ga", "As", "Ga", "As", "Ga", "As", "Ga", "As", "As", "As", "As", "As", "In", "In", "In", "In", "Ga", "Ga", "Ga", "Ga", "As", "As", "Ga", "As", "Ga", "As", "As", "In", "Zr", "Zr", "In", "In", "Zr", "As", "Ga", "As", "In", "Zr", "Zr", "Zr", "As", "Zr", "Zr", "Zr", "Zr", "Zr", "As", "As", "As", "As", "Ga", "Zr", "Zr", "Zr", "Zr", "Zr", "Zr", "Zr", "Zr", "Zr", "Zr", "Zr", "Zr", "Zr", "Zr", "Zr", "Zr", "Zr", "Zr", "Zr", "Zr", "Zr", "Zr", "Zr", "Zr", "Zr", "Zr", "Zr", "Zr", "Zr", "Zr"], "cartesian_positions_angstrom": [[-3.702, 2.906, -14.625], [0.092, 2.945, -14.553], [1.994, 9.288, -14.177], [2.823, 3.2, -14.041], [1.363, 0.378, -13.895], [5.506, 4.116, -14.148], [3.349, 6.272, -13.784], [6.437, 6.811, -13.485], [-3.74, 5.584, -13.323], [0.174, 5.862, -13.333], [-0.534, 9.472, -12.692], [-1.613, 3.901, -12.706], [-1.87, 7.092, -11.841], [2.982, 1.443, -11.876], [1.713, 7.944, -11.876], [-3.849, 2.81, -11.677], [-0.187, 0.11, -11.56], [0.489, 2.722, -11.653], [4.819, 3.483, -11.6], [4.816, 6.181, -11.288], [-6.153, 4.787, -11.124], [2.305, 5.443, -10.991], [-3.642, 6.687, -9.855], [-0.137, 7.24, -9.829], [7.805, 4.232, -9.377], [-1.435, 3.314, -9.299], [-4.275, 4.127, -9.179], [2.272, 3.054, -9.254], [-3.158, 9.49, -8.828], [1.929, 8.662, -8.014], [6.239, 7.398, -7.367], [-0.307, 5.307, -7.548], [2.025, 5.869, -8.356], [4.51, 5.561, -7.427], [-2.057, 7.443, -7.592], [2.107, 1.298, -7.324], [-4.083, 5.884, -7.159], [-0.095, -0.026, -7.322], [-4.154, 4.557, -5.193], [2.077, 8.88, -5.193], [0.0, 10.478, -5.193], [-2.077, 8.88, -5.193], [0.0, 4.557, -5.193], [-2.077, 2.96, -5.193], [4.154, 4.557, -5.193], [2.077, 2.96, -5.193], [-4.154, 5.92, -3.116], [2.077, 7.283, -3.116], [-8.308, 5.92, -3.116], [-2.077, 7.283, -3.116], [0.0, 5.92, -3.116], [6.231, 7.283, -3.116], [4.154, 5.92, -3.116], [-6.231, 7.283, -3.116], [-4.154, 4.557, -1.038], [2.077, 8.88, -1.038], [0.0, 10.478, -1.038], [-2.077, 8.88, -1.038], [0.0, 4.557, -1.038], [-2.077, 2.96, -1.038], [4.154, 4.557, -1.038], [2.077, 2.96, -1.038], [-4.154, 5.92, 1.038], [2.077, 7.283, 1.038], [-8.308, 5.92, 1.038], [-2.077, 7.283, 1.038], [0.0, 5.92, 1.038], [6.231, 7.283, 1.038], [4.154, 5.92, 1.038], [-6.231, 7.283, 1.038], [-4.154, 4.557, 3.116], [2.077, 8.88, 3.116], [0.0, 10.478, 3.116], [-2.077, 8.88, 3.116], [0.0, 4.557, 3.116], [-2.077, 2.96, 3.116], [4.154, 4.557, 3.116], [2.077, 2.96, 3.116], [-4.154, 5.92, 5.193], [2.077, 7.283, 5.193], [-8.308, 5.92, 5.193], [-2.077, 7.283, 5.193], [0.0, 5.92, 5.193], [6.231, 7.283, 5.193], [4.154, 5.92, 5.193], [-6.231, 7.283, 5.193], [0.07, 10.453, 7.238], [4.143, 4.491, 7.156], [-4.164, 4.581, 7.281], [-0.016, 4.549, 7.23], [-2.038, 8.906, 7.261], [2.062, 2.923, 7.322], [-2.101, 2.963, 7.291], [2.117, 8.792, 7.387], [-0.024, 11.714, 9.373], [-4.148, 6.137, 9.219], [4.241, 5.517, 9.401], [-0.105, 6.09, 9.168], [6.185, 7.121, 9.247], [-6.311, 7.31, 9.489], [-2.101, 7.661, 9.511], [2.175, 7.056, 9.512], [-0.674, 10.756, 11.607], [-0.361, 4.21, 10.942], [-3.99, 4.253, 10.985], [-3.267, 9.587, 11.394], [-2.19, 2.392, 11.584], [-2.094, 6.124, 11.7], [1.31, 5.768, 12.332], [-6.039, 8.552, 11.916], [2.524, 8.436, 11.814], [-0.106, 8.314, 12.325], [0.134, 0.961, 13.039], [4.349, 6.799, 12.854], [-5.466, 5.725, 12.743], [-0.177, 3.687, 13.846], [0.763, 10.166, 14.258], [-3.795, 7.996, 14.232], [-2.3, 5.529, 14.31], [-3.796, 3.24, 14.422], [6.252, 6.111, 14.586], [-0.274, 7.132, 14.775], [2.792, 5.874, 14.885], [-7.395, 6.902, 15.784], [2.396, 3.257, 15.382], [2.202, 8.326, 15.625], [-1.785, 9.377, 15.276], [-1.521, 2.505, 15.91], [-4.867, 5.722, 15.418], [-2.469, 4.816, 16.966], [0.668, 4.221, 17.165], [-0.411, 10.347, 17.366], [4.515, 4.322, 16.986], [-5.432, 4.247, 17.505], [4.435, 7.397, 17.246], [-5.232, 7.51, 17.636], [0.932, 7.384, 17.805], [-2.134, 7.717, 17.73], [-0.754, 1.436, 18.252], [-0.666, 5.594, 19.696], [-3.954, 5.674, 19.98], [2.654, 5.518, 19.308], [5.725, 5.592, 19.736], [-7.007, 5.7, 19.734], [-0.66, 8.978, 20.223], [-3.956, 8.79, 20.111], [2.713, 8.709, 20.073], [-2.544, 2.937, 19.959], [1.197, 2.824, 20.108], [0.966, 6.996, 21.903], [-2.143, 6.92, 22.307], [4.355, 6.936, 22.125], [-0.689, 1.028, 21.819], [-5.418, 7.108, 22.539], [1.185, 10.337, 22.434], [-2.64, 9.98, 22.833], [-3.907, 4.129, 22.768], [-0.668, 4.267, 22.469], [2.602, 4.424, 22.156]]}}, {"contact_face": "(10-11)", "contact_strains_percent": [3.1, -6.0], "area_angstrom2": 73.8, "formula": "As41Ga18In18Zr47", "electron_barrier_eV": -0.15, "hole_barrier_eV": 0.67, "interface_energy_J_per_m2": -1.91, "rough_electron_barriers_at_the_semiconductors_upper_and_lower_faces_from_the_field_in_its_middle_eV": [-0.27, -0.03], "depth_of_the_deepest_atom_whose_bonding_differs_from_the_bulks_angstrom": 4.3, "k_mesh": [4, 4, 1], "largest_force_eV_per_angstrom": 0.105, "relaxation_settled": true, "thickest_mixed_layer_angstrom": 4.8, "contact_atoms": 47, "contact_atoms_over_3.6_angstrom_from_the_semiconductors": 16, "structure_from_the_learned_potential": {"lattice_angstrom": [[4.154, 5.92, 0.0], [-8.308, 5.92, 0.0], [0.518, -0.447, 39.172]], "species": ["Zr", "Zr", "Zr", "Zr", "Zr", "Zr", "Zr", "Zr", "As", "As", "As", "As", "Zr", "As", "Zr", "Zr", "As", "Zr", "Zr", "Zr", "Ga", "Zr", "In", "In", "As", "Zr", "In", "Ga", "Ga", "As", "As", "As", "In", "As", "In", "As", "In", "Ga", "As", "Ga", "As", "Ga", "As", "As", "In", "As", "In", "As", "In", "Ga", "As", "Ga", "As", "Ga", "As", "As", "In", "As", "In", "As", "In", "Ga", "As", "Ga", "As", "Ga", "As", "As", "As", "As", "In", "In", "In", "Ga", "Ga", "Ga", "As", "As", "As", "In", "As", "As", "Zr", "Ga", "In", "In", "Ga", "Zr", "As", "Ga", "Zr", "Zr", "Zr", "Zr", "Zr", "As", "As", "As", "As", "As", "Zr", "Zr", "Zr", "Zr", "Zr", "Zr", "Zr", "Zr", "Zr", "Zr", "Zr", "Zr", "Zr", "Zr", "Zr", "Zr", "Zr", "Zr", "Zr", "Zr", "Zr", "Zr", "Zr", "Zr"], "cartesian_positions_angstrom": [[-0.524, 4.207, -14.504], [-1.697, 7.075, -14.525], [-2.764, 9.905, -14.098], [0.148, 0.997, -14.093], [-4.787, 6.406, -14.206], [-5.812, 9.282, -14.149], [-3.656, 3.594, -13.912], [1.277, 6.473, -13.368], [-1.41, 2.785, -12.406], [-4.66, 10.754, -12.152], [-1.349, 8.381, -12.02], [-6.45, 7.293, -12.102], [-1.567, 5.584, -11.766], [-4.138, 5.354, -11.822], [0.998, 3.824, -11.552], [-4.005, 8.136, -11.31], [0.795, 6.293, -10.554], [-2.266, 10.779, -10.596], [-3.196, 3.203, -10.386], [-0.726, 1.026, -10.394], [-3.556, 6.094, -9.399], [-1.232, 7.552, -9.233], [-0.685, 4.252, -8.93], [-6.466, 8.318, -9.184], [1.715, 7.865, -7.832], [-3.839, 8.911, -7.799], [-4.963, 4.334, -7.845], [-3.551, 11.796, -8.048], [-0.034, 6.073, -7.074], [-5.779, 7.1, -6.982], [-2.431, 6.858, -6.859], [-4.154, 4.557, -5.193], [-2.077, 8.88, -5.193], [-4.154, 10.478, -5.193], [-6.231, 8.88, -5.193], [0.0, 4.557, -5.193], [-2.077, 2.96, -5.193], [-4.154, 5.92, -3.116], [-2.077, 7.283, -3.116], [-8.308, 5.92, -3.116], [-6.231, 7.283, -3.116], [0.0, 5.92, -3.116], [2.077, 7.283, -3.116], [-4.154, 4.557, -1.038], [-2.077, 8.88, -1.038], [-4.154, 10.478, -1.038], [-6.231, 8.88, -1.038], [0.0, 4.557, -1.038], [-2.077, 2.96, -1.038], [-4.154, 5.92, 1.038], [-2.077, 7.283, 1.038], [-8.308, 5.92, 1.038], [-6.231, 7.283, 1.038], [0.0, 5.92, 1.038], [2.077, 7.283, 1.038], [-4.154, 4.557, 3.116], [-2.077, 8.88, 3.116], [-4.154, 10.478, 3.116], [-6.231, 8.88, 3.116], [0.0, 4.557, 3.116], [-2.077, 2.96, 3.116], [-4.154, 5.92, 5.193], [-2.077, 7.283, 5.193], [-8.308, 5.92, 5.193], [-6.231, 7.283, 5.193], [0.0, 5.92, 5.193], [2.077, 7.283, 5.193], [-0.028, 4.584, 7.234], [-4.142, 10.433, 7.239], [-4.168, 4.56, 7.288], [-6.273, 8.919, 7.234], [-2.099, 8.826, 7.31], [-2.036, 2.922, 7.325], [0.105, 5.953, 9.251], [-3.935, 11.733, 9.286], [-4.178, 6.054, 9.316], [-6.235, 7.426, 9.38], [2.256, 7.141, 9.554], [-1.873, 7.534, 9.678], [-3.769, 3.233, 10.181], [-0.253, 4.315, 11.022], [-3.543, 10.475, 11.52], [-2.604, 5.514, 11.577], [-5.374, 5.587, 11.845], [-6.577, 8.499, 11.826], [2.998, 6.91, 12.22], [-0.094, 6.362, 12.472], [-1.671, 8.752, 12.535], [-2.92, 3.216, 12.975], [-3.969, 7.205, 13.191], [-0.346, 4.008, 13.976], [-4.776, 9.733, 13.921], [-7.04, 6.399, 14.015], [1.13, 7.136, 14.792], [-3.94, 4.789, 14.796], [-2.309, 9.79, 15.109], [-1.466, 5.915, 15.597], [-0.507, 1.909, 15.524], [-4.949, 7.297, 15.553], [1.803, 4.645, 15.708], [-0.864, 8.446, 17.163], [-2.08, 3.394, 17.216], [-4.073, 9.325, 17.174], [3.167, 6.183, 17.508], [1.276, 2.566, 17.443], [-3.184, 6.452, 17.572], [-6.022, 5.504, 17.454], [0.187, 5.496, 17.758], [2.396, 4.317, 19.91], [1.399, 7.393, 19.824], [-3.874, 4.36, 19.772], [-4.878, 7.284, 19.941], [-0.638, 3.566, 20.035], [-1.593, 6.654, 20.172], [-2.664, 9.487, 19.879], [-7.811, 6.557, 20.088], [0.607, 5.498, 22.278], [-0.418, 8.55, 22.426], [-5.822, 5.407, 22.401], [-6.76, 8.304, 22.37], [-2.448, 4.777, 22.534], [-3.426, 7.858, 22.584], [-4.667, 10.654, 22.653], [-1.474, 1.756, 22.707]]}, "structure_relaxed_in_r2scan": {"lattice_angstrom": [[4.154, 5.92, 0.0], [-8.308, 5.92, 0.0], [0.177, -0.873, 39.227]], "species": ["Zr", "Zr", "Zr", "Zr", "Zr", "Zr", "Zr", "Zr", "As", "As", "As", "As", "Zr", "As", "Zr", "Zr", "As", "Zr", "Zr", "Zr", "Ga", "Zr", "In", "In", "As", "Zr", "In", "Ga", "Ga", "As", "As", "As", "In", "As", "In", "As", "In", "Ga", "As", "Ga", "As", "Ga", "As", "As", "In", "As", "In", "As", "In", "Ga", "As", "Ga", "As", "Ga", "As", "As", "In", "As", "In", "As", "In", "Ga", "As", "Ga", "As", "Ga", "As", "As", "As", "As", "In", "In", "In", "Ga", "Ga", "Ga", "As", "As", "As", "In", "As", "As", "Zr", "Ga", "In", "In", "Ga", "Zr", "As", "Ga", "Zr", "Zr", "Zr", "Zr", "Zr", "As", "As", "As", "As", "As", "Zr", "Zr", "Zr", "Zr", "Zr", "Zr", "Zr", "Zr", "Zr", "Zr", "Zr", "Zr", "Zr", "Zr", "Zr", "Zr", "Zr", "Zr", "Zr", "Zr", "Zr", "Zr", "Zr", "Zr"], "cartesian_positions_angstrom": [[-0.409, 4.351, -14.488], [-1.425, 7.332, -14.552], [-2.43, 10.273, -13.957], [0.11, 1.304, -14.28], [-4.246, 6.467, -14.483], [-5.517, 9.675, -14.428], [-3.352, 3.504, -14.037], [1.351, 6.48, -13.212], [-1.256, 2.762, -12.279], [-4.502, 10.912, -12.138], [-1.204, 8.306, -12.005], [-6.062, 7.517, -12.895], [-1.689, 5.503, -11.859], [-4.401, 5.213, -11.99], [1.216, 3.674, -11.618], [-3.908, 8.104, -11.474], [0.722, 6.093, -10.554], [-2.348, 10.508, -10.301], [-3.22, 3.123, -10.351], [-0.892, 0.955, -10.084], [-3.712, 5.982, -9.57], [-1.325, 7.361, -9.292], [-0.524, 4.014, -8.978], [-6.345, 7.687, -9.572], [1.668, 7.746, -7.76], [-3.891, 8.69, -8.049], [-4.934, 4.201, -7.825], [-3.668, 11.603, -7.714], [-0.021, 5.949, -7.156], [-5.884, 7.129, -7.029], [-2.382, 6.853, -6.849], [-4.154, 4.557, -5.193], [-2.077, 8.88, -5.193], [-4.154, 10.478, -5.193], [-6.231, 8.88, -5.193], [0.0, 4.557, -5.193], [-2.077, 2.96, -5.193], [-4.154, 5.92, -3.116], [-2.077, 7.283, -3.116], [-8.308, 5.92, -3.116], [-6.231, 7.283, -3.116], [0.0, 5.92, -3.116], [2.077, 7.283, -3.116], [-4.154, 4.557, -1.038], [-2.077, 8.88, -1.038], [-4.154, 10.478, -1.038], [-6.231, 8.88, -1.038], [0.0, 4.557, -1.038], [-2.077, 2.96, -1.038], [-4.154, 5.92, 1.038], [-2.077, 7.283, 1.038], [-8.308, 5.92, 1.038], [-6.231, 7.283, 1.038], [0.0, 5.92, 1.038], [2.077, 7.283, 1.038], [-4.154, 4.557, 3.116], [-2.077, 8.88, 3.116], [-4.154, 10.478, 3.116], [-6.231, 8.88, 3.116], [0.0, 4.557, 3.116], [-2.077, 2.96, 3.116], [-4.154, 5.92, 5.193], [-2.077, 7.283, 5.193], [-8.308, 5.92, 5.193], [-6.231, 7.283, 5.193], [0.0, 5.92, 5.193], [2.077, 7.283, 5.193], [-0.028, 4.589, 7.224], [-4.126, 10.428, 7.234], [-4.156, 4.589, 7.269], [-6.27, 8.924, 7.243], [-2.064, 8.828, 7.318], [-2.049, 2.926, 7.342], [0.104, 5.944, 9.27], [-3.914, 11.719, 9.308], [-4.174, 6.036, 9.357], [-6.23, 7.415, 9.362], [2.267, 7.13, 9.52], [-1.798, 7.609, 9.71], [-3.691, 3.268, 10.253], [-0.224, 4.268, 11.027], [-3.52, 10.529, 11.586], [-2.529, 5.607, 11.51], [-5.288, 5.443, 11.986], [-6.58, 8.422, 11.82], [2.965, 6.919, 12.272], [0.04, 6.363, 12.414], [-1.672, 8.684, 12.519], [-2.917, 3.271, 12.993], [-4.007, 7.198, 13.2], [-0.378, 4.028, 13.995], [-4.796, 9.74, 13.871], [-7.095, 6.41, 14.103], [1.125, 7.122, 14.764], [-3.982, 4.814, 14.783], [-2.335, 9.795, 15.088], [-1.525, 5.91, 15.6], [-0.58, 1.951, 15.559], [-4.978, 7.353, 15.579], [1.804, 4.642, 15.69], [-0.864, 8.44, 17.118], [-2.166, 3.431, 17.267], [-4.089, 9.442, 17.119], [3.089, 6.218, 17.552], [1.288, 2.521, 17.423], [-3.186, 6.585, 17.629], [-5.979, 5.459, 17.429], [0.147, 5.464, 17.7], [2.262, 4.369, 19.953], [1.287, 7.398, 19.807], [-3.81, 4.384, 19.876], [-4.96, 7.264, 19.945], [-0.572, 3.521, 19.921], [-1.511, 6.513, 20.229], [-2.582, 9.383, 19.837], [-7.802, 6.482, 19.95], [0.82, 5.433, 22.685], [-0.514, 8.521, 22.44], [-5.75, 5.411, 22.256], [-6.837, 8.279, 22.298], [-2.254, 4.629, 22.432], [-3.449, 7.654, 22.5], [-4.424, 10.468, 22.427], [-1.392, 1.669, 22.451]]}}, {"contact_face": "(0001)", "contact_strains_percent": [5.4, -4.0], "area_angstrom2": 73.8, "formula": "As39Ga17In17Zr55", "electron_barrier_eV": -0.15, "hole_barrier_eV": 0.67, "interface_energy_J_per_m2": -1.82, "depth_of_the_deepest_atom_whose_bonding_differs_from_the_bulks_angstrom": 4.1, "k_mesh": [4, 2, 1], "largest_force_eV_per_angstrom": 0.042, "relaxation_settled": true, "thickest_mixed_layer_angstrom": 4.5, "contact_atoms": 55, "contact_atoms_over_3.6_angstrom_from_the_semiconductors": 24, "structure_from_the_learned_potential": {"lattice_angstrom": [[0.0, 5.92, 0.0], [-12.462, 0.0, 0.0], [-1.496, -1.993, 41.109]], "species": ["Zr", "Zr", "Zr", "Zr", "Zr", "Zr", "Zr", "Zr", "As", "As", "As", "As", "Ga", "Ga", "Zr", "Zr", "Zr", "Zr", "Zr", "Zr", "As", "As", "As", "In", "As", "In", "In", "Ga", "Ga", "Ga", "As", "As", "As", "As", "In", "As", "In", "As", "In", "Ga", "As", "Ga", "As", "Ga", "As", "As", "In", "As", "In", "As", "In", "Ga", "As", "Ga", "As", "Ga", "As", "As", "In", "As", "In", "As", "In", "Ga", "As", "Ga", "As", "Ga", "As", "As", "As", "In", "In", "In", "As", "Ga", "Ga", "Ga", "Zr", "Zr", "Zr", "In", "As", "As", "As", "As", "Zr", "As", "Zr", "Zr", "Zr", "Zr", "Zr", "In", "As", "As", "Zr", "Zr", "Zr", "Zr", "Zr", "Zr", "Zr", "Zr", "Zr", "Zr", "Zr", "Zr", "Zr", "Zr", "Zr", "Zr", "Zr", "Zr", "Zr", "Zr", "Zr", "Zr", "Zr", "Zr", "Zr", "Zr", "Zr", "Zr", "Zr", "Zr", "Zr", "Zr"], "cartesian_positions_angstrom": [[-7.451, 3.431, -15.493], [-8.99, 0.501, -15.49], [-1.111, 3.59, -15.4], [-12.178, 0.664, -15.446], [-2.766, 0.359, -15.044], [-5.998, 0.333, -14.913], [-4.205, 3.235, -14.934], [-10.521, 3.636, -14.788], [-10.485, 1.242, -13.434], [-6.217, 2.506, -13.314], [-4.345, 5.237, -13.146], [-2.115, 2.239, -13.237], [-0.209, 4.95, -13.216], [-8.303, 4.845, -13.281], [-8.243, 1.507, -12.04], [-12.146, 2.554, -11.891], [-4.324, 1.507, -11.777], [-2.488, 4.356, -11.537], [-6.291, 4.539, -11.376], [-10.39, 5.196, -11.417], [-0.661, 0.299, -10.892], [-8.273, 5.401, -9.717], [-4.287, 5.453, -9.726], [-9.796, 2.468, -9.702], [0.018, 4.36, -9.491], [-6.479, 1.924, -9.647], [-2.378, 2.21, -9.513], [-12.394, 5.824, -7.292], [-4.172, 5.908, -7.253], [-8.338, 5.962, -7.226], [-10.395, 1.419, -7.338], [-2.022, 1.241, -7.179], [-6.237, 1.325, -7.16], [-8.308, 4.557, -5.193], [-10.385, 2.96, -5.193], [-4.154, 4.557, -5.193], [-6.231, 2.96, -5.193], [-12.462, 4.557, -5.193], [-2.077, 2.96, -5.193], [-8.308, 0.0, -3.116], [-10.385, 1.363, -3.116], [-4.154, 0.0, -3.116], [-6.231, 1.363, -3.116], [-12.462, 0.0, -3.116], [-2.077, 1.363, -3.116], [-8.308, 4.557, -1.038], [-10.385, 2.96, -1.038], [-4.154, 4.557, -1.038], [-6.231, 2.96, -1.038], [-12.462, 4.557, -1.038], [-2.077, 2.96, -1.038], [-8.308, 0.0, 1.038], [-10.385, 1.363, 1.038], [-4.154, 0.0, 1.038], [-6.231, 1.363, 1.038], [-12.462, 0.0, 1.038], [-2.077, 1.363, 1.038], [-8.308, 4.557, 3.116], [-10.385, 2.96, 3.116], [-4.154, 4.557, 3.116], [-6.231, 2.96, 3.116], [-12.462, 4.557, 3.116], [-2.077, 2.96, 3.116], [-8.308, 0.0, 5.193], [-10.385, 1.363, 5.193], [-4.154, 0.0, 5.193], [-6.231, 1.363, 5.193], [-12.462, 0.0, 5.193], [-2.077, 1.363, 5.193], [-4.114, 4.479, 7.158], [-12.452, 4.392, 7.235], [-6.311, 3.008, 7.236], [-2.076, 2.78, 7.414], [-10.292, 2.774, 7.388], [-8.508, 4.777, 7.402], [-6.718, 1.033, 8.995], [-4.54, 5.791, 9.127], [-12.174, 5.871, 9.174], [-9.424, 0.886, 9.64], [-12.129, 2.692, 9.852], [-7.257, 4.22, 9.924], [-2.651, 1.681, 10.014], [-9.941, 4.267, 10.601], [-4.69, 3.855, 10.863], [-1.164, 4.548, 10.936], [-7.436, 1.777, 11.296], [-4.96, 0.538, 11.894], [-10.94, 1.317, 11.988], [-1.015, 0.803, 12.369], [-8.74, 5.739, 12.727], [-2.88, 3.465, 12.839], [-11.779, 4.052, 12.884], [-6.2, 3.438, 13.09], [-9.048, 2.914, 13.571], [-3.077, 0.607, 13.872], [-6.431, 6.01, 14.135], [-11.179, 1.092, 14.795], [-1.091, 5.092, 15.298], [-4.836, 1.882, 15.506], [-4.347, 4.708, 15.538], [-1.444, 2.227, 15.463], [-8.238, 1.34, 15.861], [-10.555, 4.13, 15.767], [-7.419, 4.284, 15.963], [-2.752, 3.324, 18.02], [-1.074, 6.24, 18.106], [-5.786, 3.183, 18.27], [-4.193, 6.244, 18.206], [-8.997, 3.204, 18.342], [-7.262, 6.176, 18.429], [-12.186, 3.225, 18.099], [-10.442, 6.269, 17.98], [-2.663, 1.512, 20.611], [-1.176, 4.434, 20.666], [-5.758, 1.457, 20.876], [-4.282, 4.448, 20.752], [-8.903, 1.347, 20.806], [-7.328, 4.368, 20.867], [-11.992, 1.51, 20.64], [-10.573, 4.476, 20.678], [-2.776, 3.271, 23.186], [-1.106, 6.272, 23.196], [-5.873, 3.077, 23.558], [-4.206, 6.126, 23.393], [-8.936, 3.318, 23.197], [-7.285, 6.051, 23.466], [-12.099, 3.162, 23.362], [-10.579, 6.241, 23.235]]}, "structure_relaxed_in_r2scan": {"lattice_angstrom": [[0.0, 5.92, 0.0], [-12.462, 0.0, 0.0], [-1.586, -2.217, 41.007]], "species": ["Zr", "Zr", "Zr", "Zr", "Zr", "Zr", "Zr", "Zr", "As", "As", "As", "As", "Ga", "Ga", "Zr", "Zr", "Zr", "Zr", "Zr", "Zr", "As", "As", "As", "In", "As", "In", "In", "Ga", "Ga", "Ga", "As", "As", "As", "As", "In", "As", "In", "As", "In", "Ga", "As", "Ga", "As", "Ga", "As", "As", "In", "As", "In", "As", "In", "Ga", "As", "Ga", "As", "Ga", "As", "As", "In", "As", "In", "As", "In", "Ga", "As", "Ga", "As", "Ga", "As", "As", "As", "In", "In", "In", "As", "Ga", "Ga", "Ga", "Zr", "Zr", "Zr", "In", "As", "As", "As", "As", "Zr", "As", "Zr", "Zr", "Zr", "Zr", "Zr", "In", "As", "As", "Zr", "Zr", "Zr", "Zr", "Zr", "Zr", "Zr", "Zr", "Zr", "Zr", "Zr", "Zr", "Zr", "Zr", "Zr", "Zr", "Zr", "Zr", "Zr", "Zr", "Zr", "Zr", "Zr", "Zr", "Zr", "Zr", "Zr", "Zr", "Zr", "Zr", "Zr", "Zr"], "cartesian_positions_angstrom": [[-7.488, 3.535, -15.665], [-8.833, 0.519, -15.475], [-1.032, 3.559, -15.319], [-12.111, 0.781, -15.705], [-2.711, 0.409, -14.951], [-6.019, 0.361, -14.683], [-4.177, 3.277, -14.839], [-10.458, 3.519, -14.686], [-10.532, 0.992, -13.488], [-6.298, 2.682, -13.329], [-4.284, 5.302, -13.033], [-2.092, 2.307, -13.123], [-0.113, 5.116, -13.265], [-8.298, 4.76, -13.244], [-8.293, 1.546, -12.079], [-12.019, 2.595, -11.926], [-4.384, 1.653, -11.771], [-2.382, 4.444, -11.496], [-6.239, 4.642, -11.329], [-10.338, 5.116, -11.311], [-0.505, 0.344, -10.869], [-8.255, 5.361, -9.657], [-4.191, 5.475, -9.704], [-9.715, 2.386, -9.698], [-0.036, 4.284, -9.48], [-6.54, 2.081, -9.664], [-2.5, 2.265, -9.503], [-12.406, 5.805, -7.323], [-4.17, 5.935, -7.255], [-8.334, 5.987, -7.206], [-10.405, 1.412, -7.328], [-2.018, 1.261, -7.186], [-6.242, 1.355, -7.189], [-8.308, 4.557, -5.193], [-10.385, 2.96, -5.193], [-4.154, 4.557, -5.193], [-6.231, 2.96, -5.193], [-12.462, 4.557, -5.193], [-2.077, 2.96, -5.193], [-8.308, 0.0, -3.116], [-10.385, 1.363, -3.116], [-4.154, 0.0, -3.116], [-6.231, 1.363, -3.116], [-12.462, 0.0, -3.116], [-2.077, 1.363, -3.116], [-8.308, 4.557, -1.038], [-10.385, 2.96, -1.038], [-4.154, 4.557, -1.038], [-6.231, 2.96, -1.038], [-12.462, 4.557, -1.038], [-2.077, 2.96, -1.038], [-8.308, 0.0, 1.038], [-10.385, 1.363, 1.038], [-4.154, 0.0, 1.038], [-6.231, 1.363, 1.038], [-12.462, 0.0, 1.038], [-2.077, 1.363, 1.038], [-8.308, 4.557, 3.116], [-10.385, 2.96, 3.116], [-4.154, 4.557, 3.116], [-6.231, 2.96, 3.116], [-12.462, 4.557, 3.116], [-2.077, 2.96, 3.116], [-8.308, 0.0, 5.193], [-10.385, 1.363, 5.193], [-4.154, 0.0, 5.193], [-6.231, 1.363, 5.193], [-12.462, 0.0, 5.193], [-2.077, 1.363, 5.193], [-4.132, 4.472, 7.156], [-12.416, 4.45, 7.283], [-6.35, 2.981, 7.25], [-2.054, 2.817, 7.414], [-10.244, 2.83, 7.361], [-8.454, 4.808, 7.394], [-6.553, 1.048, 9.142], [-4.373, 5.778, 9.176], [-12.089, 5.894, 9.322], [-9.329, 0.972, 9.606], [-12.038, 2.715, 9.796], [-7.225, 4.242, 9.936], [-2.535, 1.728, 9.995], [-9.936, 4.37, 10.643], [-4.656, 3.873, 10.861], [-1.09, 4.492, 11.011], [-7.374, 1.878, 11.346], [-4.904, 0.66, 11.86], [-10.852, 1.451, 11.928], [-0.923, 0.871, 12.315], [-8.704, 5.807, 12.676], [-2.849, 3.569, 12.87], [-11.832, 3.919, 13.05], [-6.19, 3.613, 13.111], [-9.036, 3.009, 13.665], [-2.972, 0.634, 13.837], [-6.422, 6.221, 14.117], [-11.014, 1.023, 14.69], [-1.121, 5.191, 15.425], [-4.679, 2.043, 15.375], [-4.454, 4.875, 15.436], [-1.141, 2.351, 15.274], [-7.965, 1.571, 16.002], [-10.721, 4.029, 16.013], [-7.641, 4.507, 15.914], [-2.929, 3.491, 17.908], [-1.304, 6.042, 18.431], [-5.893, 3.161, 18.132], [-4.646, 6.248, 18.129], [-8.97, 2.952, 18.582], [-7.796, 5.932, 18.534], [-12.597, 3.12, 18.177], [-10.807, 6.537, 17.81], [-3.034, 1.66, 20.422], [-1.254, 4.025, 20.992], [-5.996, 1.37, 20.851], [-4.14, 4.63, 20.57], [-8.96, 0.893, 21.166], [-7.156, 4.31, 20.878], [-11.875, 1.487, 20.613], [-10.836, 4.525, 20.355], [-3.207, 3.029, 23.228], [-1.468, 6.473, 22.817], [-6.236, 2.741, 23.691], [-4.342, 5.935, 23.41], [-9.142, 3.377, 22.855], [-7.318, 5.704, 23.578], [-12.035, 2.816, 23.386], [-11.04, 5.822, 23.237]]}}], "notes_on_the_results": {"notes": ["in cells 1, 3 and 4 the two interfaces together are rich in the semiconductor's anions, as the search could choose among a face's endings and add atoms; a real contact with fewer to draw on could have another barrier", "at electron barriers under 0.17 eV the Fermi level is inside r²SCAN's own conduction band, whose electrons may hold the barrier up", "in all of its cells the two crystals have mixed, so the interface isn't abrupt: the barrier there is that of the mixed layer found, and not of the contact's own crystal and face, and the interface energy includes the heat of that reaction, as far as this thin cell and short search let it go", "the search could add or remove atoms at the chemical potentials given, as if from a reservoir, and the interface energy includes what that gained; had the two crystals been their only source, with pure elements left over or the alloy's proportions shifted, the same cells would give −1.69 J/m², or less if those elements reacted in turn", "the calculated gap is 0.2 to 0.4 eV narrower than the measured one"]}, "run_times": ["structure search with the learned potential PET-MAD, 7 runs (81 to 171 atoms): 329 to 943 s each on 16 vCPUs (AMD EPYC, Intel Xeon).", "r²SCAN relaxation in our DFT code, 4 runs (121 to 159 atoms): 338 to 657 s each on 16 vCPUs (AMD EPYC, Intel Xeon).", "r²SCAN single point in our DFT code (121 atoms): 4,954 s on 16 vCPUs (Intel Xeon).", "r²SCAN single point in our DFT code (159 atoms): 335 s on 60 vCPUs (AMD EPYC).", "r²SCAN single point in our DFT code, 2 runs (124 to 128 atoms): 150 to 175 s each on 16 vCPUs (AMD EPYC)."]}